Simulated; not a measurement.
{"material": "amorphous Al₇₇Hf₁₇Sr₆ oxide", "nominal_atomic_percent": {"Al": 30.14, "Hf": 6.65, "O": 60.86, "Sr": 2.35}, "how_its_cells_were_made": "The learned potential PET-MAD-S 1.6 cooled 6 melts of about 100 atoms (starting temperature 3300 to 3500 K) at 73 to 77 K/ps, with its pressure corrected to DFT's, to 45% of their starting temperature, and then to 300 K in a few ps. VASP, in r²SCAN+rVV10 without spin, then relaxed each glass's atoms and volume at 0 K. Springs kept the hot anions from pairing. So fast a quench leaves more disorder than a real glass has, and the composition may really crystallise or unmix.", "cell": "Number 5 of 6. One cell's values scatter about the glass's.", "atoms_in_the_cell": {"Al": 30, "Hf": 6, "O": 60, "Sr": 3}, "structure": {"method": "A learned potential's quench, last relaxed in r²SCAN+rVV10 by our DFT code.", "cubic_cell_side_angstrom": 10.38, "positions_angstrom": {"Al": [[2.49, 4.03, 9.14], [10.08, 7.25, 4.75], [6.53, 0.98, 6.96], [3.79, 8.51, 8.97], [6.84, 8.8, 3.94], [9.71, 3.48, 0.13], [2.59, 6.45, 3.43], [8.76, 9.26, 6.32], [4.88, 0.87, 4.63], [8.41, 7.87, 1.77], [8.28, 0.62, 0.92], [9.53, 0.92, 8.56], [4.21, 4.3, 1.8], [2.75, 1.28, 2.29], [1.51, 4.87, 1.41], [5.93, 2.22, 2.12], [7.44, 6.26, 6.34], [8.78, 4.92, 3.21], [10.05, 4.74, 6.11], [0.6, 8.98, 8.77], [9.64, 9.71, 3.55], [7.03, 5.14, 0.8], [10.32, 1.47, 5.74], [4.77, 4.24, 6.86], [7.16, 3.14, 4.65], [5.66, 6.12, 8.5], [4.46, 8.09, 4.6], [10.07, 2.42, 2.73], [5.44, 5.56, 4.52], [2.29, 0.9, 7.95]], "Hf": [[7.4, 8.78, 9.01], [7.59, 3.39, 8.21], [1.91, 9.67, 4.88], [2.55, 6.73, 6.72], [1.87, 8.62, 1.38], [5.07, 7.52, 1.3]], "O": [[3.39, 7.85, 0.22], [1.43, 2.36, 2.52], [9.41, 2.64, 8.87], [0.84, 4.41, 9.97], [8.87, 9.76, 1.93], [7.33, 2.53, 6.28], [4.14, 2.41, 1.96], [1.11, 9.54, 3.04], [0.77, 5.8, 6.93], [2.77, 2.38, 8.71], [9.44, 8.67, 7.99], [10.09, 1.09, 4.04], [8.65, 7.41, 5.84], [8.11, 9.74, 4.61], [8.51, 4.88, 7.01], [6.11, 1.94, 3.83], [1.53, 6.61, 1.93], [9.88, 5.45, 4.5], [9.38, 2.0, 1.11], [6.61, 1.01, 1.16], [3.15, 4.73, 7.51], [0.01, 9.13, 5.36], [3.16, 4.53, 0.37], [5.82, 6.15, 10.35], [7.19, 6.94, 8.07], [7.17, 4.93, 4.45], [8.03, 5.95, 1.99], [6.05, 3.82, 1.43], [8.46, 0.07, 9.65], [3.77, 6.31, 4.9], [7.1, 9.67, 7.12], [1.63, 0.87, 6.23], [3.2, 0.84, 4.0], [6.1, 7.34, 4.69], [10.18, 4.26, 1.89], [0.26, 3.15, 5.89], [3.48, 10.13, 8.45], [4.94, 1.2, 6.31], [8.57, 3.15, 3.5], [5.33, 9.64, 4.21], [1.91, 8.04, 8.09], [9.23, 0.69, 6.84], [8.2, 4.45, 10.03], [9.41, 7.84, 3.24], [4.25, 7.08, 8.05], [1.51, 7.2, 4.73], [2.89, 0.02, 1.12], [6.65, 1.69, 8.56], [5.0, 5.8, 2.56], [6.68, 8.32, 2.23], [0.79, 0.35, 8.75], [8.27, 7.7, 0.05], [3.34, 8.68, 5.81], [0.54, 8.42, 0.01], [4.78, 3.86, 5.13], [5.77, 5.66, 6.49], [5.71, 4.26, 8.44], [2.69, 4.69, 2.89], [3.6, 7.98, 2.94], [5.54, 8.87, 9.81]], "Sr": [[9.71, 6.33, 8.98], [2.47, 3.17, 4.79], [4.68, 1.11, 9.95]]}}, "density": {"method": "The volume that VASP's r²SCAN+rVV10 gave after the learned potential's quench.", "known_error": "It was 4% from the measured density (root mean square) in 45 oxide glasses and dense films.", "g_per_cm3": 4.61}, "thermal_conductivity": {"method": "Calculated by the harmonic theory of Allen and Feldman, in r²SCAN+rVV10 without spin, by our plane-wave PAW DFT code. That relaxed the cell's atoms again at its volume, to 0.003 eV/Å, and found its force constants by perturbation theory, at 500 eV and Γ. They were interpolated to 4×4×4 wavevectors, with the long-ranged forces of the Born charges. A mode's diffusivity sums its couplings to the others by the heat flux, and we gave that sum's delta function a Gaussian's standard deviation of 1.4 meV, which is four spacings of the lower half of the modes. The modes have Bose–Einstein statistics, and the structure is frozen at every temperature. Anharmonicity, the long free paths of sound waves, any electrons' heat and a film's interfaces are left out.", "known_error": "It usually reads low, and it failed its check on films. For about 55 bulk oxide glasses at room temperature, it gave a median 0.8 of the measured value, and 0.65 to 1.1 for eight in ten. About a quarter of those were measured as diffusivities, which we multiplied by our own heat capacities. For 19 oxide and nitride films the median was 0.8 too, but that range was 0.5 to 1.6, and it predicted the changes between one laboratory's films no better than assuming none. In–Zn and In–Ga–Zn oxides read 0.45 to 0.75, and no oxide of Hf or Zr could be checked. Other temperatures are nearly unchecked, and the cold values can be much lower still, as Si₃N₄'s was at 100 K.", "at_300_k_w_per_m_k": 1.08, "along_x_y_and_z_at_300_k_w_per_m_k": [1.14, 1.13, 0.983], "by_temperature_w_per_m_k": {"100 K": 0.416, "150 K": 0.652, "200 K": 0.839, "250 K": 0.98, "300 K": 1.08, "400 K": 1.22, "500 K": 1.3, "600 K": 1.34}}, "dielectric_response": {"method": "Perturbation theory in r²SCAN+rVV10 by our DFT code, on a shifted 2×2×2 mesh, with the ions' part from the harmonic modes at Γ. One soft mode can dominate that part in a cell.", "known_error": "These weren't themselves checked against measurements. In 356 oxide cells both constants were a median 2% above those of a method in VASP, whose static constant erred by about 25% against measured oxides. That one was 1.6 to 1.8 times too high for five of nine films with much La or Zr, and only 0.4 to 0.6 of the four highest measured constants, those of Nb₂O₅, SrTa₂O₆, LaLuO₃ and a bismuth borate.", "electronic_dielectric_constant": 3.13, "static_dielectric_constant": 12.2, "mean_born_charges_e": {"Al": 2.81, "Hf": 4.52, "O": -1.98, "Sr": 2.51}}, "run_times": ["r²SCAN+rVV10 relaxation, perturbation theory with a field and Allen–Feldman sums in our DFT code (99 atoms): 425 s on 16 vCPUs (AMD EPYC)."]}